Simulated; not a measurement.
{"formula": "SrLaMgRuO6", "space_group": "Pc", "property": "refractive index and optical absorption", "method": {"name": "r²SCAN by independent particles, moved to HSE06's gap, without excitons, local fields, phonons or spin–orbit coupling", "program": "dft", "known_error": "We have no test on magnets, and in our tests on 54 other crystals with direct gaps over 1.2 eV, it missed the refractive index measured below the gap by 3% on average."}, "notes": ["In a magnet one shift for all transitions is crude, and those within an ion's own shell, which colour many such crystals, are missing. r²SCAN misplaces the f levels of La, so the transitions from or to them are unreliable.", "The onsets share the error of HSE06's gap. In our one test on a magnet of a 4d or 5d metal HSE06's gap was about 2 eV wider than the measured one, and in 44 magnetic insulators of 3d metals it missed by 0.7 eV on average.", "The remaining notes are on the crystal's structure and ground state.", "r²SCAN can choose the wrong magnetic order, or give one to a crystal that really has none."], "caution": "The crystal's structure or ground state is in some doubt; see the notes after the results.", "structure": {"cell": {"a": 5.578, "b": 5.581, "c": 9.638, "beta": 125.26}, "sites": [["Sr", "2a", 0, 0.2258, 0], ["La", "2a", 0.4902, 0.2804, 0.5006], ["Mg", "2a", 0.7459, 0.2472, 0.2502], ["Ru", "2a", 0.2462, 0.2494, 0.75], ["O", "2a", 0.0103, 0.4689, 0.7818], ["O", "2a", 0.0745, 0.0278, 0.2865], ["O", "2a", 0.4304, 0.4816, 0.2159], ["O", "2a", 0.485, 0.0398, 0.713], ["O", "2a", 0.5471, 0.2641, 0.9928], ["O", "2a", 0.9294, 0.2413, 0.5064]], "relaxed_in": "r²SCAN", "starting_structure": "a calculated one from the Materials Project"}, "values": {"refractive_index_at_long_wavelengths": 2.27, "electronic_permittivity": 5.14, "refractive_index_at_589_nm": 2.42, "refractive_index_at_589_nm_by_polarisation": {"at 54° from c": 2.4, "at 19° from a": 2.42, "along b": 2.43}, "birefringence_at_long_wavelengths": 0.02, "birefringence_at_589_nm": 0.035, "abbe_number": 7.6, "onset_of_direct_absorption_at_1_per_μm_eV": 2.75, "onset_above_band_gap_eV": 0.01, "onset_of_direct_absorption_at_10_per_μm_eV": 2.97, "direct_absorption_at_589_nm_per_μm": 0, "efficiency_of_an_ideal_solar_cell_0.5_μm_thick_by_direct_absorption_percent": 7.7}, "ground_state": {"method": "r²SCAN", "program": "dft", "energy_above_hull_meV_per_atom": 0, "magnetic_order": "antiferromagnetic"}, "notes_on_the_results": {"notes": ["Every transition is moved up by 1.27 eV, which makes the least direct gap 2.75 eV, as in HSE06. That is also its band gap, to within 0.02 eV.", "The transition across r²SCAN's least direct gap is forbidden or nearly so: its Kane energy 2|p|²/m is under 0.01 eV. No transition at that point up to 3.0 eV higher has a mean Kane energy of 1 eV.", "The polarisations' onsets lie close together: their spread, from where one reaches 1 per μm to where all do, is 0.02 eV.", "Up to 10 eV, the mean ε₂, smoothed, has peaks of 3.6 at 3.1 eV, 5.6 at 4.2 eV, 5.1 at 7.6 eV and 5.2 at 9.2 eV.", "Sunlight (AM1.5G) offers 3.6 mA/cm² above the band gap of 2.74 eV, of which a film 500 nm thick on a mirror, with no reflection at its front, absorbs 3.4. With only the radiative loss of a perfect absorber with that gap, a film's efficiency would be 7.7%.", "The remaining notes are on the crystal's structure and ground state.", "Without a U, the gap in r²SCAN of a compound with moments on an open d shell can be several times too narrow.", "The ground state leaves out spin–orbit coupling, which is strong on Ru, and can change or remove the moments, and with them the order and any gap."]}, "run_times": {"this_property": ["HSE06 single point with band energies (40 atoms, 16 k-points, bands at 5 k-points, spin-polarised): 4.1 min on 32 vCPUs (Intel Xeon).", "r²SCAN single point with independent-particle optics, 2 runs (40 atoms, 96 k-points, spin-polarised): 3.5 min (1 k-point for the optics, 138 empty bands) and 80 min (198 empty bands) on 16 vCPUs (AMD EPYC).", "Together these used 24 vCPU-hours."]}}